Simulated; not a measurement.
{"formula": "Pt3Si", "space_group": "P4/mbm", "property": "relaxed structure and formation energy", "method": {"name": "r²SCAN", "program": "our DFT code", "known_error": "On alloys and other crystals with few anions or none in our tests, it missed measured formation enthalpies by 0.05 eV per atom and volumes by 1.5% on average. Its competing phases and elements may have used any of our builds. Put on one zero, their energies agreed within 0.13 meV per atom in nine of ten, but about one magnetic run in fifty ended in another state."}, "notes": ["A learned potential took the relaxation's first steps, and DFT finished it. No distortion of lower symmetry was looked for, except any that an order of spins or orbitals brings, so the crystal may be unstable against one.", "The values with spin–orbit coupling rest on a further run, with no atom moved. All the others leave it out. In our tests on six compounds, our DFT code and VASP differed by 0.01 eV per atom on average in the coupling's effect on the formation energy.", "The hull is built from a list of measured and predicted phases of these elements, in the same method. Most of those were relaxed by a learned potential and then loosely by DFT, which in a few left the potential's cell as it was.", "In our tests the cohesive energies of 22 transition metals missed by 0.4 eV per atom on average, and a compound carries its elements' errors in proportion.", "The states at the Fermi level are averaged over about 0.1 eV.", "A label such as Pt1 counts that element's sites, in the structure's order.", "The formation energy is relative to fcc Pt and diamond Si.", "A real form can lie above another if it is made at high pressure or temperature. DFT can also misrank two forms, as r²SCAN puts rutile above anatase, and hcp Co above bcc."], "values": {"formation_energy_eV_per_atom": -0.469, "energy_above_hull_meV_per_atom": 134, "cohesive_energy_eV_per_atom": 5.9, "band_gap_eV": 0.0, "states_at_fermi_level_per_eV_per_atom": 0.17, "unenhanced_sommerfeld_coefficient_mJ_per_K2_per_mol_of_atoms": 0.4, "density_g_per_cm3": 17.31, "volume_Å3_per_atom": 14.71, "magnetic_order": "none", "formation_energy_with_spin_orbit_eV_per_atom": -0.434, "band_gap_with_spin_orbit_eV": 0.0, "states_at_fermi_level_with_spin_orbit_per_eV_per_atom": 0.18, "dimensions_of_bonding": 3, "is_polar": false, "nearest_neighbours_Å": {"Pt–Si": 2.42}, "neighbours": {"Pt1": "4 Si at 2.73 Å and 8 Pt at 2.81 Å [distorted cuboctahedron]", "Pt2": "2 Si at 2.42 Å (109° apart) and 9 Pt (1 at 2.80, 4 at 2.81 and 4 at 2.83 Å)", "Si": "8 Pt (4 at 2.42 and 4 at 2.73 Å) [distorted cube]"}, "shortest_distances_of_other_pairs_Å": {"Si–Si": 3.86}, "lowest_mixture_of_other_formulas": [{"formula": "Pt5Si2", "space_group": "I4/m", "share_of_atoms": 0.875, "formation_energy_eV_per_atom": -0.69, "structure_is_from": "our own calculations"}, {"formula": "Pt", "share_of_atoms": 0.125}], "energy_above_that_mixture_meV_per_atom": 134}, "measured": ["Measured on Pt3Si (phase not stated): density 17.549 g/cm³ (X-ray).", "Measured on Pt3Si (α, low-temperature, GePt3 type, C2/m): density 17.56 g/cm³.", "Measured on Pt3Si (phase not stated): formation enthalpy -210.9 kJ/mol.", "Measured on Pt3Si (phase not stated): formation enthalpy -211 kJ/mol (298 K)."], "structure": {"cell": {"a": 5.465, "c": 3.941}, "sites": [["Pt", "2a", 0, 0, 0], ["Pt", "4h", 0.181, 0.681, 0.5], ["Si", "2d", 0, 0.5, 0]], "relaxed_in": "r²SCAN", "before_relaxation": {"source": "a calculated one from the Alexandria database", "space_group": "P4/mbm", "cell": {"a": 5.495, "c": 3.981}, "sites": [["Pt", "2a", 0, 0, 0], ["Pt", "4h", 0.1826, 0.6826, 0.5], ["Si", "2d", 0, 0.5, 0]]}}, "notes_on_the_results": {"notes": ["Another structure of this formula, one from the Materials Project in space group Pnma, lies 63 meV per atom below the crystal. That structure has a formation energy of −0.532 eV per atom and 14.8 Å³ per atom, and is listed with 16 atoms in its primitive cell. On its own mesh of k-points, that structure's gap is zero in r²SCAN. The Materials Project or the COD lists a sample in that space group.", "The relaxed crystal is itself among the listed phases, one from the Materials Project, and the Materials Project or the COD lists a sample in its space group.", "No lower state came from starting with parallel spins.", "Its electrons could fill whole bands, but these overlap the next by at least 0.81 eV."]}, "run_times": {"relaxation_and_ground_state": ["The learned potential PET-MAD, first guess at the structure, which DFT may not use (8 atoms): 9 s on 4 vCPUs (Intel Xeon).", "Our DFT code, r²SCAN single point, 5 runs (8 atoms): from 5 s (300 k-points, light settings) to 26 s (784 k-points) on 4 vCPUs, summing to 56 s.", "Our DFT code, r²SCAN relaxation (8 atoms, 300 k-points, 5 steps): 25 s on 4 vCPUs (Intel Xeon).", "Our DFT code, r²SCAN single point with band energies, 3 runs (8 atoms, 350 k-points): from 7 s (bands at 9 k-points) to 33 s (bands at 194 k-points) on 4 vCPUs (Intel Xeon), summing to 48 s.", "Our DFT code, r²SCAN single point with band energies (8 atoms, 350 k-points, bands at 551 k-points): 14 s on 16 vCPUs (Intel Xeon).", "Our DFT code, r²SCAN single point with density of states (8 atoms, 250 k-points, 2,000-point k-mesh for the density of states): 28 s on 4 vCPUs (Intel Xeon).", "Our DFT code, r²SCAN+SOC single point with density of states (8 atoms, 250 k-points, 2,000-point k-mesh for the density of states): 27 s on 16 vCPUs (Intel Xeon).", "Together these used 22 vCPU-minutes."]}}